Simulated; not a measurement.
{"formula": "Sr3Te2S", "space_group": "P-3m1", "property": "infrared spectrum", "method": {"name": "r²SCAN+rVV10, from the harmonic vibrations at Γ and the Born charges, with the response to a field in r²SCAN", "program": "dft", "known_error": "In our tests of r²SCAN on 200 measured infrared and Raman lines of 41 crystals, half of the frequencies were within 1.6% and nine in ten within 7%, soft ones worst, but no intensity was compared with a measurement."}, "notes": ["By symmetry, the optical modes are 2A1g + 2Eg, seen in Raman spectra alone; and 3A2u + 3Eu, seen in infrared spectra alone.", "Only a few kinds of bond are examined in naming a mode's motion, so it may also stretch others.", "The lines are at their harmonic, transverse frequencies. Stability away from Γ wasn't calculated. Intensities are areas, averaged over directions and for a mole of the formula as it's written. A relative one has the largest as 100, and is null where symmetry forbids the line. Brackets give the direction of the field that is absorbed. Only the main shares of the kinetic energy are given.", "The values leave out spin–orbit coupling.", "The remaining notes are on the crystal's structure and ground state.", "The gap in r²SCAN+rVV10 is typically 20 to 30% too narrow, by our tests.", "With spin–orbit coupling a gap in r²SCAN+rVV10 is usually too narrow, so it needn't be nearer the real one than the gap without."], "structure": {"cell": {"a": 4.55, "c": 11.216}, "sites": [["Sr", "1a", 0, 0, 0], ["Sr", "2d", "1/3", "2/3", 0.3537], ["Te", "2d", "1/3", "2/3", 0.8233], ["S", "1b", 0, 0, 0.5]], "relaxed_in": "r²SCAN+rVV10", "starting_structure": "a calculated one from the Open Quantum Materials Database"}, "values": {"infrared_active_lines": 6, "strongest_line_cm-1": 164, "its_intensity_km_per_mol": 601, "total_intensity_km_per_mol": 1403, "highest_polar_longitudinal_frequency_cm-1": 241, "lines": [{"frequency_cm-1": 69, "symmetry": "Eg", "relative_intensity": null, "raman_active": true, "kinetic_energy": "Te 60%, Sr 40%"}, {"frequency_cm-1": 82, "symmetry": "Eu (⊥ c)", "relative_intensity": 2, "raman_active": false, "kinetic_energy": "Sr 79%"}, {"frequency_cm-1": 95, "symmetry": "A1g", "relative_intensity": null, "raman_active": true, "kinetic_energy": "Te 77%, Sr 23%"}, {"frequency_cm-1": 113, "symmetry": "Eg", "relative_intensity": null, "raman_active": true, "kinetic_energy": "Sr 60%, Te 40%", "motion": "stretches Sr–Te"}, {"frequency_cm-1": 115, "symmetry": "A2u (∥ c)", "relative_intensity": 12, "raman_active": false, "kinetic_energy": "Sr 60%, Te 33%", "motion": "stretches Sr–Te"}, {"frequency_cm-1": 123, "symmetry": "Eu (⊥ c)", "relative_intensity": 51, "raman_active": false, "kinetic_energy": "Sr 57%, Te 42%", "motion": "stretches Sr–Te"}, {"frequency_cm-1": 143, "symmetry": "A2u (∥ c)", "relative_intensity": 44, "raman_active": false, "kinetic_energy": "Sr 68%, Te 16%, S 16%", "motion": "stretches Sr–Te"}, {"frequency_cm-1": 164, "symmetry": "Eu (⊥ c)", "relative_intensity": 100, "raman_active": false, "kinetic_energy": "S 84%, Sr 16%", "motion": "stretches Sr–S"}, {"frequency_cm-1": 169, "symmetry": "A1g", "relative_intensity": null, "raman_active": true, "kinetic_energy": "Sr 77%, Te 23%", "motion": "stretches Sr–Te"}, {"frequency_cm-1": 213, "symmetry": "A2u (∥ c)", "relative_intensity": 25, "raman_active": false, "kinetic_energy": "S 72%, Sr 24%", "motion": "stretches Sr–S"}]}, "ground_state": {"method": "r²SCAN+rVV10", "program": "dft", "energy_above_hull_meV_per_atom": 37, "magnetic_order": "none"}, "notes_on_the_results": {"notes": ["The Born charges, as means over directions and each element's atoms, are 2.37 for Sr, −2.26 for Te and −2.58 for S."]}, "run_times": {"this_property": ["r²SCAN+rVV10 finite-difference Γ-point phonons with their ground state (6 atoms, 72 k-points): 12 s on 16 vCPUs (AMD EPYC).", "r²SCAN DFPT permittivity and Born charges with their ground state (6 atoms, 72 k-points, further k-points of its own for the field's response): 54 s on 4 vCPUs (AMD EPYC).", "Together these used 6.8 vCPU-minutes."]}}